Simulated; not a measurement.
{"formula": "Ba(PF6)2", "space_group": "P-4m2", "property": "phonon spectrum", "method": {"name": "harmonic phonons by finite displacements in r²SCAN+rVV10", "program": "Our DFT code for the forces and phonopy 4.13 for the interpolation, with our own scripts for the force constants and sums", "known_error": "In our tests of r²SCAN, 11 of 136 crystals with a measured structure had an imaginary mode, and in 7 crystals whose lowest mode was at 20i to 73i cm⁻¹, VASP's lay within 9 cm⁻¹ of it."}, "notes": ["The force constants are from frozen waves at 6 distinct wavevectors, on a superlattice that is at least 11 Å across.", "The LO–TO splitting is from Born charges and ε∞ found by perturbation theory in our DFT code with r²SCAN.", "The optical frequencies at Γ are without the shift of the longitudinal modes.", "The zone's boundary is listed only where a wave doubles the cell.", "The dispersion's lines are in the reciprocal axes of the conventional cell, and run from Γ up to the wave that doubles the primitive cell. A point with * is interpolated, which is least sure for the lowest branches, and can make a real mode imaginary. At ζ = 0 the longitudinal modes have their shift for that direction.", "A negative frequency is an imaginary one.", "The remaining notes are on the crystal's structure and ground state.", "The gap of a halide in r²SCAN+rVV10 is typically 25 to 35% too narrow, by our tests."], "caution": "Some of these results are doubtful; see the notes after them.", "structure": {"cell": {"a": 5.858, "c": 6.434}, "sites": [["Ba", "1a", 0, 0, 0], ["P", "2g", 0, 0.5, 0.2886], ["F", "2g", 0, 0.5, 0.0287], ["F", "2g", 0, 0.5, 0.5317], ["F", "8l", 0.1943, 0.3035, 0.278]], "relaxed_in": "r²SCAN+rVV10", "starting_structure": "a calculated one, made by putting other elements into a structure from the Materials Project or the Crystallography Open Database and relaxing it with the learned potential PET-OMat"}, "values": {"has_imaginary_modes": true, "most_imaginary_frequency_cm-1": -27, "most_imaginary_at": "M", "highest_frequency_cm-1": 952, "optical_frequencies_at_gamma_cm-1": [56, 56, 76, 76, 86, 94, 99, 99, 100, 127, 130, 130, 301, 301, 314, 323, 324, 324, 463, 463, 467, 471, 472, 472, 526, 542, 542, 546, 550, 554, 555, 555, 556, 560, 710, 713, 802, 802, 832, 832, 880, 886], "highest_longitudinal_frequency_at_gamma_cm-1": 952, "frequencies_at_zone_boundary_cm-1": {"M": [-27, -8, 38, 38, 68, 76, 84, 85, 92, 94, 94, 132, 134, 134, 134, 301, 302, 318, 318, 324, 325, 461, 468, 468, 468, 470, 478, 531, 531, 542, 548, 548, 548, 554, 567, 574, 574, 712, 712, 800, 812, 850, 877, 880, 880], "R": [20, 21, 24, 52, 58, 79, 82, 85, 93, 94, 100, 114, 130, 130, 137, 300, 301, 317, 319, 325, 325, 464, 464, 468, 468, 471, 476, 530, 531, 541, 541, 547, 553, 556, 561, 562, 567, 712, 712, 804, 817, 820, 832, 919, 929], "A": [21, 42, 42, 50, 69, 76, 82, 86, 90, 91, 91, 110, 132, 132, 141, 301, 302, 319, 319, 324, 326, 463, 465, 468, 468, 474, 474, 529, 529, 545, 546, 546, 546, 558, 563, 570, 570, 713, 713, 816, 830, 840, 842, 896, 896], "Z": [24, 24, 45, 54, 54, 81, 81, 86, 89, 90, 90, 92, 132, 132, 151, 301, 301, 316, 320, 324, 324, 463, 463, 467, 470, 472, 472, 529, 536, 542, 542, 555, 555, 556, 558, 559, 569, 715, 717, 806, 806, 827, 827, 907, 942], "X": [30, 39, 45, 52, 52, 80, 82, 85, 86, 92, 95, 98, 132, 138, 144, 301, 301, 318, 318, 324, 325, 464, 464, 469, 469, 471, 474, 536, 536, 540, 545, 550, 551, 552, 562, 563, 566, 711, 712, 804, 817, 848, 874, 886, 892]}, "dispersion_cm-1": {"(ζ, 0, 0)": {"ζ = 0": [0, 0, 0, 56, 61, 76, 77, 86, 94, 99, 100, 101, 127, 130, 155, 301, 301, 314, 323, 324, 324, 463, 463, 467, 471, 472, 473, 526, 542, 545, 546, 550, 554, 555, 555, 560, 565, 710, 713, 802, 828, 832, 880, 886, 898], "ζ = 1/4*": [20, 21, 35, 55, 58, 77, 79, 87, 90, 93, 97, 103, 130, 131, 151, 301, 301, 315, 322, 324, 324, 463, 464, 468, 470, 472, 473, 529, 541, 544, 546, 548, 553, 554, 559, 562, 565, 711, 713, 803, 825, 837, 880, 882, 897], "ζ = 1/2": [30, 39, 45, 52, 52, 80, 82, 85, 86, 92, 95, 98, 132, 138, 144, 301, 301, 318, 318, 324, 325, 464, 464, 469, 469, 471, 474, 536, 536, 540, 545, 550, 551, 552, 562, 563, 566, 711, 712, 804, 817, 848, 874, 886, 892]}, "(ζ, ζ, 0)": {"ζ = 0": [0, 0, 0, 56, 61, 76, 77, 86, 94, 99, 100, 101, 127, 130, 155, 301, 301, 314, 323, 324, 324, 463, 463, 467, 471, 472, 473, 526, 542, 545, 546, 550, 554, 555, 555, 560, 565, 710, 713, 802, 828, 832, 880, 886, 898], "ζ = 1/4*": [-20, 25, 47, 50, 61, 77, 81, 85, 88, 94, 95, 110, 125, 135, 150, 301, 301, 316, 321, 324, 325, 462, 466, 466, 469, 471, 475, 529, 540, 542, 547, 547, 552, 554, 563, 564, 569, 711, 712, 803, 824, 840, 877, 881, 891], "ζ = 1/2": [-27, -8, 38, 38, 68, 76, 84, 85, 92, 94, 94, 132, 134, 134, 134, 301, 302, 318, 318, 324, 325, 461, 468, 468, 468, 470, 478, 531, 531, 542, 548, 548, 548, 554, 567, 574, 574, 712, 712, 800, 812, 850, 877, 880, 880]}, "(0, 0, ζ)": {"ζ = 0": [0, 0, 0, 56, 56, 76, 76, 86, 94, 99, 99, 101, 130, 130, 148, 301, 301, 314, 323, 324, 324, 463, 463, 467, 471, 472, 472, 526, 542, 542, 548, 554, 555, 555, 555, 560, 572, 713, 717, 802, 802, 832, 832, 886, 952], "ζ = 1/4*": [16, 16, 30, 56, 56, 77, 77, 87, 93, 94, 95, 95, 131, 131, 149, 301, 301, 315, 322, 324, 324, 463, 463, 467, 471, 472, 472, 526, 542, 542, 542, 555, 555, 555, 558, 559, 571, 714, 717, 804, 804, 829, 829, 895, 948], "ζ = 1/2": [24, 24, 45, 54, 54, 81, 81, 86, 89, 90, 90, 92, 132, 132, 151, 301, 301, 316, 320, 324, 324, 463, 463, 467, 470, 472, 472, 529, 536, 542, 542, 555, 555, 556, 558, 559, 569, 715, 717, 806, 806, 827, 827, 907, 942]}}, "density_of_states": {"bin_width_cm-1": 50, "percent_of_modes": [8, 16, 9, 0, 0, 0, 13, 0, 0, 13, 11, 11, 0, 0, 4, 0, 8, 3, 3], "percent_imaginary": 0.3}, "mean_frequency_cm-1": null, "zero_point_energy_meV_per_atom": null, "vibrational_entropy_J_per_K_mol_atoms": null, "isochoric_heat_capacity_J_per_K_mol_atoms": null}, "ground_state": {"method": "r²SCAN+rVV10", "program": "our DFT code", "energy_above_hull_meV_per_atom": 17, "magnetic_order": "none"}, "notes_on_the_results": {"notes": ["There are imaginary modes at 1 of the 6 wavevectors that were calculated. The lowest calculated mode is 27i cm⁻¹ at M. It has 45% of its kinetic energy on Ba, 44% on F and 11% on P. So the crystal would distort at 0 K, unless zero-point motion prevents it. Heat can make such a structure stable, which harmonic phonons can't show.", "The sums over the modes don't count as values, since they need every mode to be real. With every imaginary mode, which is 0.3% of all, taken as a real one of the same size, the sums over the zone give a mean frequency of 399 cm⁻¹, a zero-point energy of 74.3 meV per atom, and at 298 K an entropy of 22.8 and a heat capacity of 17.7 J/(K·mol of atoms). The lowest gap in the spectrum runs from 69 to 75 cm⁻¹.", "The remaining notes are on the crystal's structure and ground state.", "The crystal's relaxation moved far from the starting structure.", "The crystal lies 17 meV per atom above another structure of this formula, one built by analogy with a form of BaSb₂F₁₂, in space group P1."]}, "run_times": {"this_property": ["Our DFT code, r²SCAN+rVV10 single point (15 atoms, 4×4×4 k-mesh): 20 s on 4 vCPUs (AMD EPYC).", "Our DFT code, r²SCAN+rVV10 single point, 61 runs: from 8 s (15 atoms, 4×4×4 k-mesh) to 24 s (30 atoms, 32 k-points) on 16 vCPUs (AMD EPYC), summing to 12 min.", "Our DFT code, r²SCAN DFPT permittivity and Born charges with their ground state (15 atoms, 48 k-points, further k-points of its own for the field's response): 11 s on 16 vCPUs (AMD EPYC).", "phonopy, phonon spectrum and thermal properties from given force constants (15 atoms): 3 s on 4 vCPUs (AMD EPYC).", "phonopy, phonon density of states from given force constants (15 atoms): 2 s on 4 vCPUs (AMD EPYC).", "phonopy, phonon dispersion from given force constants (15 atoms): 2 s on 4 vCPUs (AMD EPYC).", "Together these used 3.3 vCPU-hours."]}}